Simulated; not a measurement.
{"formula": "Cu2MoSe4", "space_group": "P-42m", "property": "point defect", "of": {"defect": "F on Se's site"}, "method": {"name": "r²SCAN+rVV10 supercell at one k-point, searched from several starting structures in PBEsol, corrected for its size, and set against HSE06's band edges", "program": "VASP 6.6.1, with our DFT code for the band edges and the permittivity, our DFT code for the search for higher spins, and pydefect 0.10.1 for the correction"}, "notes": ["Charges from +1 to −1 were calculated, in a supercell of 56 atoms whose images lie 11.0 Å apart. There, at one mean-value k-point, away from Γ, VASP relaxed eleven defect structures with PBEsol, and then, with r²SCAN+rVV10, the best at each charge that the defect held. A relaxation stops, often at its first step in the second functional, once it is predicted to gain under 4 meV more in the first or 8 meV in the second, and that gain is counted. One that runs out of steps may have up to 50 meV left. The size correction (after Kumagai and Oba) uses a static permittivity of 6.4 to 8.6 by axis.", "F₂ is taken as no richer than at 1000 K and 1 bar, and all else is at 0 K.", "Only the nearest neighbours are listed, so longer bonds may be left out.", "The remaining notes are on the crystal's structure and ground state.", "r²SCAN+rVV10 puts Cu's and Ag's filled d levels too high, so such a compound's gap is typically 0.6 to 1.1 eV too narrow, and can close."], "caution": "Some of these results are doubtful; see the notes after them.", "structure": {"cell": {"a": 5.497, "c": 5.48}, "sites": [["Cu", "2e", 0.5, 0, 0], ["Mo", "1a", 0, 0, 0], ["Se", "4n", 0.2441, 0.2441, 0.2566]], "relaxed_in": "r²SCAN+rVV10", "starting_structure": "a calculated one from the Alexandria database"}, "values": {"host_band_gap_eV": 1.35, "stable_charges": [1, 0], "further_charges_may_be_stable": true, "transition_levels": [{"charges": "+1/0", "above_valence_band_eV": null, "below_conduction_band_eV": null}], "formation_energy_with_fermi_level_at_valence_band_top_eV": {"+1": 0.92, "0": null, "-1": 3.0}, "formation_energy_with_fermi_level_in_mid_gap_eV": null, "growth_for_these_energies": {"favours_the_defect": "most", "chemical_potentials_from_elements_at_0_K_eV": {"F": -2.88, "Se": -0.22}, "in_equilibrium_with": ["the phases into which the crystal would decompose, in its place", "solid CuSe from our own calculations", "solid MoSe₂ from the Materials Project", "solid Cu₃Se₂ from the Materials Project", "solid CuMoF₆ from the Materials Project"]}, "unpaired_electrons": {"+1": 0, "0": 1}}, "ground_state": {"method": "r²SCAN+rVV10", "program": "our DFT code", "energy_above_hull_meV_per_atom": 45, "magnetic_order": "none"}, "notes_on_the_results": {"notes": ["Aligned by the mean electrostatic potential, HSE06's valence-band top lies 0.35 eV below r²SCAN+rVV10's, and its conduction-band bottom 0.17 eV above r²SCAN+rVV10's, whose gap is 0.83 eV with the supercell's settings. Unless it is said below, a deep level stays put while those edges move, so its depth changes by that edge's shift.", "It isn't known whether the defect can turn negative.", "At a charge of +1, it has 1 Mo at 1.89 Å, where Se had 1 Mo at 2.36 Å and 2 Cu at 2.40 Å (of which 2 Cu are now 2.66 to 2.70 Å away), and lies 0.4 Å off the site. At a charge of 0 the defect has the localised electron. 51% of its orbital is on one Mo. The Mo's bond to F, of 1.89 Å, lengthens by 0.01 Å, and its 3 bonds to Se, of 2.35 Å, lengthen by 0.02 Å.", "These energies put the crystal 45 meV per atom above its competing phases of other formulas, so it is taken as level with them, which narrows the chemical potentials' range or fixes them.", "Where a closed shell's last filled and first empty orbitals lay close in energy and were at least partly localised, our DFT code relaxed it in r²SCAN+rVV10 both without spin and as a triplet. For the charge of −1, where they lay 0.22 eV apart, the triplet was then relaxed in VASP too, and there it lies 0.12 eV lower than the closed shell, and so takes its place. So the spin at −1 is unsure in r²SCAN+rVV10. No state with opposed spins and no net moment was sought.", "The following capture's numbers are only for information, and aren't settled, since the energy of one of its two charges isn't. At a charge of 0 the defect can capture a hole from the valence-band top, which frees 0.62 eV. The atoms then move, by 1.7 amu^½ Å in mass-weighted distance, and give 0.07 eV to phonons, so the emission peaks at 0.55 eV. They relax too little within the cell for the phonons' energy to be told from noise, but by a classical estimate the band is 0.14 eV wide at half its height at 300 K. As it came, that energy is 32 meV, for a Huang–Rhys factor of 2.1, which is only for information. The two states' parabolas cross 1.1 eV up, which is the classical barrier to capture without light. Any error in HSE06's gap passes into these energies.", "At a charge of 0 the electron is loosely trapped. In our tests such ones came out up to 1.1 eV deeper than in HSE06, so that charge's energy and levels aren't settled.", "These numbers aren't settled, and are only for information. With the Fermi level at the valence-band top, the formation energy came out at 1.55 eV at a charge of 0. A localised carrier's energy is from an orbital of the distorted cell without it, and moves with its band edge from r²SCAN to HSE06. Counted from the valence-band top, the runs put the level (+1/0) at 0.62 eV. In mid-gap the formation energy came out at 1.55 eV.", "The remaining notes are on the crystal's structure and ground state.", "Another structure of this formula, one built by analogy with a form of Cu₂WSe₄, in space group I-42m, lies 8 meV per atom below the crystal."], "on_the_method": {"known_error": "Twenty donors' levels were 0.15 eV from measured ones on average, but the seven deeper than 0.1 eV were 0.4 off and the worst 1.4; formation energies were 0.5 eV off for Schottky and Frenkel pairs, nearly all in halides, and a like calculation of neutral oxygen vacancies was 0.8 eV off."}}, "run_times": {"this_property": ["Our DFT code, r²SCAN single point, 2 runs (7 atoms): 7 s (54 k-points) and 14 s (250 k-points) on 4 vCPUs (AMD EPYC).", "Our DFT code, r²SCAN single point with band energies, 4 runs (7 atoms): from 11 s (108 k-points, bands at 4 k-points) to 22 s (128 k-points, bands at 99 k-points) on 4 vCPUs, summing to 61 s.", "Our DFT code, HSE06 single point with band energies (7 atoms, 5×5×5 k-mesh, bands at 6 k-points): 60 s on 16 vCPUs (AMD EPYC).", "Our DFT code, r²SCAN DFPT Γ-point phonons, permittivity and Born charges with their ground state (7 atoms, 128 k-points, further k-points of its own for the field's response): 34 s on 16 vCPUs (AMD EPYC).", "pydefect, finite-size charge corrections, 16 runs: 2 to 3 s each on 4 vCPUs, summing to 38 s.", "Our DFT code, r²SCAN+rVV10 relaxation of a supercell's atoms, to compare its spins, 2 runs (56 atoms, 1 k-point, 4 steps): 5.8 min and 18 min (spin-polarised) on 4 vCPUs (Intel Xeon).", "Its runs, timed or not, include those on the perfect crystal, and any on an element, but not those behind its hull of competing phases."]}}